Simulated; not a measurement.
{"formula": "In3Bi", "space_group": "Immm", "property": "relaxed structure and formation energy", "method": {"name": "r²SCAN+rVV10", "program": "dft"}, "notes": ["The values with spin–orbit coupling rest on a further run, with no atom moved. All the others leave it out.", "The hull is built from a list of measured and predicted phases of these elements, in the same method. Most of those were relaxed by a learned potential and then loosely by DFT, which in a few left the potential's cell as it was.", "Without spin–orbit coupling, which lowers free atoms of Tl, Pb, Bi and Po, the cohesive energy is too high.", "The states at the Fermi level are averaged over about 0.1 eV.", "A label such as In1 counts that element's sites, in the structure's order.", "The formation energy is relative to fcc In and rhombohedral Bi."], "structure": {"cell": {"a": 3.373, "b": 5.703, "c": 11.474}, "sites": [["In", "2a", 0, 0, 0], ["In", "4j", 0.5, 0, 0.2471], ["Bi", "2c", 0.5, 0.5, 0]], "relaxed_in": "r²SCAN+rVV10", "before_relaxation": {"source": "a calculated one from the Alexandria database", "space_group": "Imm2", "cell": {"a": 3.437, "b": 11.677, "c": 5.777}, "sites": [["In", "2a", 0, 0, 0], ["In", "4d", 0, 0.2494, 0.3763], ["Bi", "2b", 0, 0.5, 0.9959]]}}, "values": {"formation_energy_eV_per_atom": 0.051, "energy_above_hull_meV_per_atom": 71, "cohesive_energy_eV_per_atom": 2.57, "band_gap_eV": 0.0, "states_at_fermi_level_per_eV_per_atom": 0.51, "unenhanced_sommerfeld_coefficient_mJ_per_K2_per_mol_of_atoms": 1.19, "density_g_per_cm3": 8.33, "volume_Å3_per_atom": 27.59, "magnetic_order": "none", "formation_energy_with_spin_orbit_eV_per_atom": 0.047, "band_gap_with_spin_orbit_eV": 0.0, "states_at_fermi_level_with_spin_orbit_per_eV_per_atom": 0.53, "dimensions_of_bonding": 3, "is_polar": false, "nearest_neighbours_Å": {"In–In": 3.3, "In–Bi": 3.31}, "neighbours": {"In1": "6 In (4 at 3.30 and 2 at 3.37 Å) and 4 Bi at 3.31 Å", "In2": "8 In (2 at 3.30, 4 at 3.31 and 2 at 3.37 Å) and 2 Bi at 3.36 Å", "Bi": "8 In (4 at 3.31 and 4 at 3.36 Å) and 2 Bi at 3.37 Å"}, "lowest_mixture_of_other_formulas": [{"formula": "InBi", "space_group": "F-43m", "share_of_atoms": 0.5, "formation_energy_eV_per_atom": -0.04, "structure_is_from": "the Materials Project"}, {"formula": "In", "share_of_atoms": 0.5}], "energy_above_that_mixture_meV_per_atom": 71}, "notes_on_the_results": {"notes": ["DFT reaches this structure both by itself and after a learned potential has taken the relaxation's first steps. No distortion of lower symmetry was looked for, except any that an order of spins or orbitals brings, so the crystal may be unstable against one.", "The crystal's relaxation began in space group Imm2 with 4 atoms in the primitive cell, and ended within 0.03 Å of the higher symmetry of space group Immm.", "Another structure of this formula, one built by analogy with a form of Tl₃Bi, in space group P6_3/mmc, lies 20 meV per atom below the crystal. That structure has a formation energy of 0.031 eV per atom and 27.7 Å³ per atom, and is listed with 8 atoms in its primitive cell. On its own mesh of k-points, that structure's gap is zero in r²SCAN+rVV10.", "The InBi in the mixture lies 13 meV per atom below a measured form, which is in space group P4/nmm (COD 9008957).", "No lower state came from starting with parallel or opposed spins."], "on_the_method": {"known_error": "On compounds with a large volume per atom in our tests, it missed measured formation enthalpies by 0.06 eV per atom and volumes by 1.7% on average. Its competing phases and elements may have used any of our builds. Put on one zero, their energies agreed within 0.13 meV per atom in nine of ten, but about one magnetic run in fifty ended in another state."}}, "run_times": {"relaxation_and_ground_state": ["The learned potential PET-MAD, first guess at the structure, which DFT may not use (4 atoms): 10 s on 4 vCPUs (AMD EPYC).", "r²SCAN+rVV10 single point, 8 runs: from 4 s (4 atoms, 288 k-points, light settings) to 8 s (8 atoms, 144 k-points, spin-polarised, light settings) on 4 vCPUs (AMD EPYC), summing to 47 s.", "r²SCAN+rVV10 single point, 3 runs (8 atoms, spin-polarised, light settings): from 3 s (144 k-points) to 18 s (240 k-points) on 16 vCPUs, summing to 33 s.", "r²SCAN+rVV10 relaxation, 3 runs (4 atoms): from 4 s (432 k-points, 2 steps) to 22 s (2,000 k-points, 6 steps) on 16 vCPUs, summing to 35 s.", "r²SCAN+rVV10 relaxation, 2 runs (4 atoms, 128 k-points): 6 s (4 steps) and 10 s (8 steps) on 4 vCPUs (AMD EPYC).", "r²SCAN+rVV10 single point with band energies (4 atoms, 432 k-points, bands at 327 k-points): 5 s on 16 vCPUs (AMD EPYC).", "r²SCAN+rVV10 single point with density of states (4 atoms, 1,296 k-points): 6 s on 16 vCPUs (AMD EPYC).", "r²SCAN+rVV10+SOC single point with density of states (4 atoms, 1,296 k-points): 30 s on 16 vCPUs (Intel Xeon).", "Together these used 34 vCPU-minutes."]}}